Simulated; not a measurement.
{"formula": "BaIrIn", "space_group": "C2/m", "property": "Bader charges", "method": {"name": "r²SCAN, with Bader's analysis of the density", "program": "our DFT code", "known_error": "In our tests on over 100 crystals, our DFT code's and VASP's mean charges of an element differed by 0.01 e in the median, and by about 0.3 e at most, in perchlorates, where our DFT code's match a calculation with all the electrons."}, "notes": ["A Bader charge is not an oxidation state: in a salt it's usually smaller, and in an alloy it also counts how the atoms share the space.", "Our own script averages the atoms' charges, and gives any maximum of the density on a bond between two like atoms of a non-metal or metalloid to those atoms.", "Electrons between the atoms, as in an electride, count as an atom's unless the density has a maximum there.", "The values leave out spin–orbit coupling."], "structure": {"cell": {"a": 13.327, "b": 4.493, "c": 5.924, "beta": 100.86}, "sites": [["Ba", "4i", 0.1212, 0, 0.3435], ["Ir", "4i", 0.2139, 0, 0.9225], ["In", "4i", 0.4107, 0, 0.1647]], "relaxed_in": "r²SCAN", "starting_structure": "a calculated one from the Alexandria database"}, "values": {"mean_charges_e": {"Ba": 1.21, "Ir": -1.04, "In": -0.18}, "mean_basin_volumes_Å3": {"Ba": 29.1, "Ir": 27.4, "In": 30.6}}, "ground_state": {"method": "r²SCAN", "program": "our DFT code", "energy_above_hull_meV_per_atom": 83, "magnetic_order": "none"}, "run_times": {"this_property": ["Our DFT code, r²SCAN single point with Bader charges (6 atoms, 576 k-points): 37 s on 4 vCPUs (AMD EPYC)."]}}